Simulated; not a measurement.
{"series": "cyclo[C(CH(CH3)2)CH2CH2C(CH3)CHCH]*, on the clean faces of conductors", "what_changes": "the face", "about": "These values are gathered from the members' own records, and the series may have further members that aren't given here. A pair of members is compared in the methods that have both. The methods disagree on it if two put it in opposite orders, each by more than any stated margin, and it's otherwise too close to tell if one is within that margin. Signs are counted likewise. A percentage is null where the mean size is within the margin. Agreement between methods doesn't show that they're right.", "quantities": [{"quantity": "the energy of cyclo[C(CH(CH3)2)CH2CH2C(CH3)CHCH](g) → cyclo[C(CH(CH3)2)CH2CH2C(CH3)CHCH]*, in eV", "methods_and_checks": ["Plane-wave PAW DFT. rev-vdW-DF2 made the structures and vibrations, from starts that learned potentials proposed, and r²SCAN+rVV10, optB88-vdW and RPBE are single points on those structures. optB88-vdW is close kin to rev-vdW-DF2, so their agreement shows little, and RPBE has no dispersion, so it binds large fragments too weakly. A star marks what is adsorbed. Each fragment is alone in its cell on a clean face, where a film that grows is crowded and rough. Energies are electronic, with no zero-point energy unless they say so. Against 9 binding energies of H, O and small molecules on Ru, Rh and Ir, derived from measurements, the mean absolute error was 0.33 eV (29% of the mean size) in rev-vdW-DF2, 0.49 (43%) in r²SCAN+rVV10, 0.33 (29%) in optB88-vdW and 0.29 (25%) in RPBE. In rev-vdW-DF2, all of them were too strong. RPBE's error is mostly that of NH₃ and two alkanes, which it binds too weakly or not at all. In rev-vdW-DF2, 7 differences between them of over 0.2 eV (0.61 on average) were 25% off, and 100% had the right sign. So rev-vdW-DF2 missed our pass mark (0.2 eV and 25%, with differences under 50% off and 85% right in sign). Trends between faces are barely tested. No measured case had a halogen, a precursor or a large ligand, or was on Mo or a compound."], "members": [{"member": "Ru(0001)", "rev-vdW-DF2": -2.48, "r²SCAN+rVV10": -2.97, "optB88-vdW": -2.33, "RPBE": 0.08}, {"member": "Ru(10-11)", "note": "In DFT 1 of its 4 starts didn't stay whole, and the lowest of those became cyclo[C(CH(CH3)2)CHCH2C(CH3)CHCH]* + H*, so this minimum may be a high and short-lived one, whose energy is no guide to how strongly the face binds it.", "rev-vdW-DF2": -2.93, "r²SCAN+rVV10": -3.41, "optB88-vdW": -2.78, "RPBE": -0.48}, {"member": "Ru(10-15)", "rev-vdW-DF2": -3.27, "r²SCAN+rVV10": -3.8, "optB88-vdW": -3.19, "RPBE": -1.09}], "agreement": {"margin": 0.05, "all methods but RPBE": {"on_each_member's_sign": {"agree": 3, "disagree": 0}, "on_each_pair's_order": {"agree": 3, "disagree": 0}}, "all methods": {"on_each_member's_sign": {"agree": 2, "disagree": 1}, "on_each_pair's_order": {"agree": 3, "disagree": 0}}, "r²SCAN+rVV10 against rev-vdW-DF2": {"on_each_member's_sign": {"agree": 3, "disagree": 0}, "on_each_pair's_order": {"agree": 3, "disagree": 0}, "mean_difference": -0.5, "mean_absolute_difference_as_percent_of_the_mean_size": 17.3, "mean_absolute_difference_in_changes_between_members_as_percent_of_their_mean_size": 6.3}, "optB88-vdW against rev-vdW-DF2": {"on_each_member's_sign": {"agree": 3, "disagree": 0}, "on_each_pair's_order": {"agree": 3, "disagree": 0}, "mean_difference": 0.127, "mean_absolute_difference_as_percent_of_the_mean_size": 4.4, "mean_absolute_difference_in_changes_between_members_as_percent_of_their_mean_size": 8.9}, "RPBE against rev-vdW-DF2": {"on_each_member's_sign": {"agree": 2, "disagree": 1}, "on_each_pair's_order": {"agree": 3, "disagree": 0}, "mean_difference": 2.4, "mean_absolute_difference_as_percent_of_the_mean_size": 82.8, "mean_absolute_difference_in_changes_between_members_as_percent_of_their_mean_size": 48.1}}}]}